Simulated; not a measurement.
{"formula": "MgB2", "space_group": "P6/mmm", "property": "relaxed structure and ground state", "method": {"name": "optB86b-vdW", "program": "VASP 6.6.1", "in_general": "The crystal is relaxed with density functional theory in VASP, a plane-wave PAW code, using optB86b-vdW, a nonlocal van der Waals functional, with spin. DFT starts from a learned potential's guess (PET-MAD or PET-OMat) where that lies near the starting structure, and from the starting structure too where the guess goes far. A few collinear magnetic orders are tried wherever a moment survives, and the relaxation keeps the starting symmetry unless such an order lowers it. All this is at 0 K, for perfectly ordered crystals, without zero-point energy, spin–orbit coupling or a Hubbard U. VASP gives the energies, forces and stresses, and our own optimiser moves the atoms and the cell, with the stress corrected for the finite cutoff."}, "structure": {"cell": {"a": 3.076, "c": 3.506}, "sites": [["Mg", "1a", 0, 0, 0], ["B", "2d", "1/3", "2/3", 0.5]], "relaxed_in": "optB86b-vdW", "starting_structure": "a measured one from the Crystallography Open Database", "before_relaxation": {"space_group": "P6/mmm", "cell": {"a": 3.085, "c": 3.523}, "sites": [["Mg", "1a", 0, 0, 0], ["B", "2d", "1/3", "2/3", 0.5]]}}, "values": {"volume_Å3_per_atom": 9.57, "density_g_per_cm3": 2.66, "formation_energy_eV_per_atom": -0.169, "band_gap_eV": 0.0, "magnetic_order": "none"}, "measured": ["Measured at an unlisted temperature: a = 3.085 Å and c = 3.523 Å (J. Appl. Chem. USSR, engl. trans. 44, 970, 1971; COD 1000026). The relaxed volume is 1.1% smaller."], "notes_on_the_results": {"notes": ["Relaxed MgB₂: space group P6/mmm, 3 atoms in the primitive cell, 9.57 Å³ per atom, 2.66 g/cm³", "Neighbours: Mg has 12 B at 2.50 Å and 6 Mg at 3.08 Å. B has 3 B at 1.78 Å and 6 Mg at 2.50 Å.", "Formation energy: −0.169 eV per atom, from hcp Mg (space group P6_3/mmc) and α-rhombohedral B (space group R-3m).", "Magnetism: no moments survive from a start with parallel spins.", "Band gap (optB86b-vdW): none, so it is a metal. The density of states at the Fermi level, averaged over about 0.1 eV, is 0.23 per eV per atom."]}, "run_times": {"this_calculation": ["VASP, optB86b-vdW single point (3 atoms, 6×6×6 k-mesh, spin-polarised, light settings): 14 s on 16 vCPUs (AMD EPYC).", "The learned potential PET-OMat, finite-difference Hessian to precondition DFT's relaxation, 2 runs (3 atoms): 8 to 9 s each on 4 vCPUs (AMD EPYC).", "VASP, optB86b-vdW relaxation, 2 runs (3 atoms): 27 s (900 k-points, 3 steps) and 66 s (4,335 k-points, 4 steps) on 16 vCPUs (AMD EPYC).", "VASP, optB86b-vdW single point with band energies (3 atoms, 1,859 k-points, bands at 288 k-points): 21 s on 16 vCPUs (AMD EPYC).", "Together these used 35 vCPU-minutes."]}}